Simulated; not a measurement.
{"case": "N in place of As at the interface of In₀.₅Al₀.₅As on In₀.₅Ga₀.₅As(001)", "method": "The results below are calculated by density functional theory, and not measured. Each follows the name of its functional. The learned potential PET-MAD relaxed 72 starting structures. From its lowest, r²SCAN in our DFT code (PAW, 500 eV, Gaussian smearing of 0.1 eV) relaxed 6 to 0.02 eV/Å on a shifted 3×3 k-mesh, and gave the listed sites' values on 5×5. The cell keeps the clean superlattice's size. HSE06, also in our DFT code, ran on the whole cell at r²SCAN's structures. Its value is its difference from r²SCAN on 2×2, added to r²SCAN's. Taking that on 2×2 with another shift instead moves the energies and shifts that are given by up to 0.01 eV. Band edges are the bulk crystal's in the same functional, placed in the cell by the potential at its atoms. For the lower density, only each region's lowest site, and any undistorted rival of a distorted one, were relaxed again by r²SCAN in a wider cell, with spin where they had it and values on 3×3. The meshes leave a change of under about 0.03 eV between the densities unresolved. A site has spin only where a moment is given. Nothing has spin–orbit coupling.", "check_against_measurements": "Eight partition energies, of B, P and As between Si or Ge and SiGe and of Be and Zn at junctions on GaAs and InP, were compared with values worked out from measured concentrations, after scaling to the measured alloy where that differed. r²SCAN had the preferred side right in all eight and missed them by 0.05 eV (root mean square), and HSE06 by 0.07 eV, against 0.12 eV for guessing no preference. Arsenic was tested only against Ge, and the values on Si are means over two ordered alloys, of which that with 25% Ge gave P no preference. No measurement tested the segregation energies to the interface itself, the shifts, the offsets, any interstitial, any other dopant or host, or any other sort of junction.", "numerical_checks": "In 13 cases at such junctions, r²SCAN single points in VASP came within 0.02 eV of our DFT code's for one segregation energy each and any shift, and a finer k-mesh moved those by up to 0.02 eV. A longer search found no lower site for that energy. In eight more, with Li, Na, Cu, Br, Tl, Pb, Sc and Cd, r²SCAN in VASP came within 0.03 eV.", "limits": "This is one ordered interface at 0 K, with one dopant atom in each cell. It has no steps, dislocations, vacancies, clusters or second phases, which can dominate a real sample, and nothing tests whether so much of the dopant would dissolve.", "interface": "Calculated figures here are r²SCAN's, unless another method is named. The cell is a coherent (001) superlattice of 29 Å of In₀.₅Ga₀.₅As and 29 Å of In₀.₅Al₀.₅As, in the zinc-blende structure, at r²SCAN's lattice constant of In₀.₅Ga₀.₅As (a = 5.890 Å). The In₀.₅Al₀.₅As is stretched by 0.1% in the plane. The In₀.₅Ga₀.₅As is an ordered stand-in for the random alloy, in which every As has two In and two Ga neighbours. Its cations have the CuAu order, along an axis in the interface's plane. The In₀.₅Al₀.₅As is an ordered stand-in for the random alloy, in which every As has two In and two Al neighbours. Its cations have the CuAu order, along an axis in the interface's plane. The two crystals share a plane of As at each interface, which is counted with the crystal below it. The atoms and the period were relaxed in r²SCAN from the ideal lattice's sites. No intermixed or stepped interface was tried, and there are no dislocations.", "definitions": "The segregation energy is that of the cell with N on the lowest site found at the interface, less that with it on the lowest found in one side's interior, both in place of As. It is negative where the dopant prefers the interface, which reaches from about 3.7 Å under the boundary to 3.7 Å over it. The boundary is the height at which In₀.₅Ga₀.₅As, below, meets In₀.₅Al₀.₅As. The energies in sites count from that lowest site at the interface. Every cell is neutral and has one dopant, so in an interior too the dopants form a sheet. Its carriers can pass to the other side, 1 to 2 nm away, so that reference isn't a bulk crystal's at a set Fermi level. The shift is the rise that the dopant gives to the bands of In₀.₅Al₀.₅As against those of In₀.₅Ga₀.₅As, from the electrostatic potential at each side's deep atoms, followed along its slope to the boundary. Only one of the cell's two interfaces is doped. An offset is the edge of In₀.₅Al₀.₅As less that of In₀.₅Ga₀.₅As. It wasn't tried in place of In, Ga or Al or as an interstitial, where it may lie lower.", "dopant_density_in_1e14_per_cm2": 1.44, "segregation_energy_eV": {"from the interior of In₀.₅Ga₀.₅As": {"r2SCAN": -0.67, "HSE06": -0.66}, "from the interior of In₀.₅Al₀.₅As": {"r2SCAN": -0.02, "HSE06": -0.01}}, "band_offset_shift_eV": {"r2SCAN": 0.02, "HSE06": 0.02}, "lowest_site_at_the_interface": {"relaxed_in": "r2SCAN", "place": "the second atomic layer of In₀.₅Al₀.₅As", "sort": "in place of As", "height_over_the_boundary_A": 2.9, "neighbours": "2 Al at 1.95 Å and 2 In at 2.36 Å", "replaces_atom": 85}, "partition_energy_eV": {"inside In₀.₅Al₀.₅As less inside In₀.₅Ga₀.₅As": {"r2SCAN": -0.65, "HSE06": -0.64}}, "band_offsets_eV": {"r2SCAN": {"clean": {"valence": -0.21, "conduction": 0.67}, "doped": {"valence": -0.19, "conduction": 0.69}}, "HSE06": {"clean": {"valence": -0.21, "conduction": 0.61}, "doped": {"valence": -0.19, "conduction": 0.63}}}, "at_a_lower_density_in_r2SCAN": {"dopant_density_in_1e14_per_cm2": 0.72, "segregation_energy_eV": {"from the interior of In₀.₅Ga₀.₅As": -0.67, "from the interior of In₀.₅Al₀.₅As": -0.01}, "band_offset_shift_eV": 0.01, "neighbours_at_the_interface": "2 Al at 1.95 Å and 2 In at 2.33 Å"}, "sites": [{"relaxed_in": "r2SCAN", "place": "the interior of In₀.₅Ga₀.₅As", "sort": "in place of As", "height_over_the_boundary_A": -14.7, "neighbours": "2 Ga at 2.04 to 2.05 Å and 2 In at 2.29 to 2.30 Å", "replaces_atom": 37, "counts_as_the_interface": false, "energy_eV": {"r2SCAN": 0.67, "HSE06": 0.66}}, {"relaxed_in": "r2SCAN", "place": "the seventh atomic layer of In₀.₅Ga₀.₅As", "sort": "in place of As", "height_over_the_boundary_A": -8.8, "neighbours": "2 Ga at 2.05 Å and 2 In at 2.29 Å", "replaces_atom": 53, "counts_as_the_interface": false, "energy_eV": {"r2SCAN": 0.67}}, {"relaxed_in": "r2SCAN", "place": "the third atomic layer of In₀.₅Ga₀.₅As", "sort": "in place of As", "height_over_the_boundary_A": -2.9, "neighbours": "2 Ga at 2.04 to 2.05 Å and 2 In at 2.30 Å", "replaces_atom": 69, "counts_as_the_interface": true, "energy_eV": {"r2SCAN": 0.68}, "band_offset_shift_eV": {"r2SCAN": 0.01}}, {"relaxed_in": "r2SCAN", "place": "the first atomic layer of In₀.₅Ga₀.₅As", "sort": "in place of As", "height_over_the_boundary_A": 0.0, "neighbours": "1 Al at 1.94 Å, 1 Ga at 2.06 Å and 2 In at 2.32 Å", "replaces_atom": 77, "counts_as_the_interface": true, "energy_eV": {"r2SCAN": 0.34}, "band_offset_shift_eV": {"r2SCAN": 0.04}}, {"relaxed_in": "r2SCAN", "place": "the second atomic layer of In₀.₅Al₀.₅As", "sort": "in place of As", "height_over_the_boundary_A": 2.9, "neighbours": "2 Al at 1.95 Å and 2 In at 2.36 Å", "replaces_atom": 85, "counts_as_the_interface": true, "energy_eV": {"r2SCAN": 0.0, "HSE06": 0.0}, "band_offset_shift_eV": {"r2SCAN": 0.02, "HSE06": 0.02}}, {"relaxed_in": "r2SCAN", "place": "the interior of In₀.₅Al₀.₅As", "sort": "in place of As", "height_over_the_boundary_A": 14.7, "neighbours": "2 Al at 1.95 Å and 2 In at 2.36 Å", "replaces_atom": 117, "counts_as_the_interface": false, "energy_eV": {"r2SCAN": 0.02, "HSE06": 0.01}}], "change_in_an_electrons_potential_energy": {"about": "In r²SCAN, with the dopant on that lowest site: the median over the other atoms in slices of 4 Å, against the deep atoms of In₀.₅Ga₀.₅As.", "height_over_the_boundary_A": [-26, -22, -18, -14, -10, -6, -2, 1, 6, 10, 14, 18, 22, 26, 29], "eV": [0.0, 0.0, 0.0, 0.0, 0.0, 0.0, 0.01, 0.05, 0.02, 0.01, 0.01, 0.01, 0.01, 0.0, 0.0]}, "structures": {"about": "Cartesian positions in Å, both relaxed in r²SCAN. The doped one has the lowest site at the interface, and began from PET-MAD's relaxed structure. Atoms count from 1.", "cell": [[8.3297, 0.0, 0.0], [0.0, 8.3297, 0.0], [0.0, 0.0, 58.8056]], "boundary_z": 28.64, "clean": ["In -0.001 0.000 0.704", "In 4.164 4.165 0.704", "Ga 4.164 0.000 0.711", "Ga -0.001 4.165 0.711", "As 2.163 -0.084 2.178", "As 6.328 4.081 2.178", "As 6.165 0.085 2.178", "As 2.000 4.249 2.178", "In 2.082 2.082 3.646", "In 6.247 6.247 3.646", "Ga 2.082 6.247 3.648", "Ga 6.247 2.082 3.648", "As 4.247 1.999 5.118", "As 0.082 6.164 5.118", "As 4.082 6.330 5.118", "As -0.083 2.166 5.118", "In -0.001 0.000 6.588", "In 4.164 4.165 6.588", "Ga 4.164 0.000 6.588", "Ga -0.001 4.165 6.588", "As 2.165 -0.083 8.059", "As 6.330 4.082 8.059", "As 6.164 0.083 8.059", "As 1.999 4.248 8.059", "In 2.082 2.082 9.529", "In 6.247 6.247 9.529", "Ga 2.082 6.247 9.529", "Ga 6.247 2.082 9.529", "As 4.247 1.999 11.000", "As 0.082 6.164 11.000", "As 4.081 6.330 11.000", "As -0.084 2.165 11.000", "In 0.000 0.000 12.470", "In 4.164 4.165 12.470", "Ga 4.164 0.000 12.470", "Ga -0.001 4.165 12.470", "As 2.165 -0.083 13.941", "As 6.330 4.082 13.941", "As 6.164 0.083 13.941", "As 1.999 4.248 13.941", "In 2.082 2.082 15.411", "In 6.247 6.247 15.411", "Ga 2.082 6.247 15.411", "Ga 6.247 2.082 15.411", "As 4.247 1.999 16.882", "As 0.082 6.164 16.882", "As 4.081 6.330 16.882", "As -0.084 2.165 16.882", "In -0.001 0.000 18.353", "In 4.164 4.165 18.353", "Ga 4.164 0.000 18.352", "Ga -0.001 4.165 18.352", "As 2.165 -0.083 19.823", "As 6.330 4.082 19.823", "As 6.164 0.083 19.823", "As 1.999 4.248 19.823", "In 2.082 2.083 21.294", "In 6.247 6.247 21.294", "Ga 2.082 6.247 21.293", "Ga 6.247 2.082 21.293", "As 4.248 2.000 22.764", "As 0.083 6.165 22.764", "As 4.081 6.330 22.764", "As -0.084 2.165 22.764", "In -0.001 0.000 24.235", "In 4.164 4.165 24.235", "Ga 4.164 0.000 24.233", "Ga -0.001 4.165 24.233", "As 2.166 -0.081 25.704", "As 6.331 4.083 25.704", "As 6.162 0.082 25.704", "As 1.997 4.246 25.704", "In 2.082 2.083 27.178", "In 6.247 6.247 27.178", "Ga 2.082 6.247 27.171", "Ga 6.247 2.082 27.170", "As 4.251 1.997 28.646", "As 0.086 6.162 28.646", "As 4.077 6.333 28.646", "As -0.088 2.168 28.646", "In -0.001 0.000 30.116", "In 4.164 4.165 30.116", "Al 4.164 0.000 30.113", "Al -0.001 4.165 30.113", "As 2.172 -0.088 31.584", "As 6.337 4.077 31.584", "As 6.156 0.088 31.584", "As 1.992 4.253 31.585", "In 2.082 2.082 33.056", "In 6.247 6.247 33.056", "Al 2.082 6.247 33.054", "Al 6.247 2.082 33.054", "As 4.254 1.994 34.525", "As 0.089 6.158 34.525", "As 4.074 6.337 34.525", "As -0.091 2.172 34.525", "In -0.001 0.000 35.995", "In 4.164 4.165 35.995", "Al 4.164 0.000 35.994", "Al -0.001 4.165 35.994", "As 2.171 -0.089 37.464", "As 6.336 4.076 37.464", "As 6.157 0.089 37.465", "As 1.992 4.254 37.465", "In 2.082 2.083 38.934", "In 6.247 6.247 38.934", "Al 2.082 6.248 38.934", "Al 6.247 2.083 38.934", "As 4.254 1.994 40.404", "As 0.089 6.158 40.404", "As 4.075 6.337 40.404", "As -0.090 2.172 40.404", "In -0.001 0.000 41.874", "In 4.164 4.165 41.874", "Al 4.164 0.000 41.874", "Al -0.001 4.165 41.874", "As 2.171 -0.089 43.344", "As 6.336 4.076 43.344", "As 6.157 0.090 43.344", "As 1.993 4.254 43.344", "In 2.082 2.083 44.813", "In 6.247 6.248 44.813", "Al 2.082 6.248 44.814", "Al 6.247 2.083 44.814", "As 4.253 1.993 46.283", "As 0.089 6.158 46.283", "As 4.075 6.337 46.283", "As -0.090 2.172 46.283", "In -0.001 0.000 47.753", "In 4.164 4.165 47.753", "Al 4.164 0.000 47.753", "Al -0.001 4.165 47.753", "As 2.171 -0.089 49.223", "As 6.336 4.076 49.223", "As 6.158 0.090 49.223", "As 1.993 4.255 49.223", "In 2.082 2.083 50.692", "In 6.247 6.248 50.692", "Al 2.082 6.248 50.693", "Al 6.247 2.083 50.693", "As 4.253 1.993 52.163", "As 0.088 6.158 52.163", "As 4.075 6.337 52.163", "As -0.090 2.172 52.163", "In -0.001 0.000 53.631", "In 4.164 4.165 53.631", "Al 4.164 0.000 53.634", "Al -0.001 4.165 53.634", "As 2.170 -0.090 55.103", "As 6.334 4.075 55.103", "As 6.159 0.090 55.103", "As 1.994 4.255 55.103", "In 2.082 2.083 56.571", "In 6.247 6.248 56.571", "Al 2.082 6.248 56.575", "Al 6.247 2.083 56.575", "As 4.250 1.996 58.042", "As 0.085 6.160 58.042", "As 4.079 6.334 58.042", "As -0.086 2.170 58.042"], "doped": ["In -0.005 0.026 0.666", "In 4.160 4.191 0.665", "Ga 4.160 0.026 0.672", "Ga -0.005 4.191 0.672", "As 2.158 -0.060 2.148", "As 6.323 4.105 2.148", "As 6.160 0.108 2.148", "As 1.996 4.273 2.148", "In 2.075 2.106 3.626", "In 6.240 6.271 3.626", "Ga 2.076 6.271 3.628", "Ga 6.240 2.106 3.628", "As 4.240 2.021 5.106", "As 0.075 6.187 5.106", "As 4.075 6.352 5.106", "As -0.090 2.187 5.106", "In -0.009 0.022 6.586", "In 4.156 4.186 6.585", "Ga 4.156 0.022 6.586", "Ga -0.009 4.186 6.585", "As 2.156 -0.063 8.066", "As 6.320 4.102 8.064", "As 6.155 0.103 8.065", "As 1.990 4.267 8.065", "In 2.071 2.102 9.545", "In 6.236 6.266 9.544", "Ga 2.071 6.266 9.545", "Ga 6.236 2.102 9.544", "As 4.237 2.018 11.024", "As 0.070 6.181 11.024", "As 4.071 6.347 11.024", "As -0.095 2.183 11.025", "In -0.014 0.017 12.503", "In 4.153 4.182 12.505", "Ga 4.152 0.016 12.502", "Ga -0.014 4.182 12.505", "As 2.152 -0.068 13.980", "As 6.316 4.098 13.988", "As 6.151 0.097 13.983", "As 1.987 4.263 13.982", "In 2.067 2.096 15.459", "In 6.232 6.265 15.467", "Ga 2.067 6.263 15.461", "Ga 6.232 2.094 15.465", "As 4.228 2.009 16.943", "As 0.070 6.180 16.942", "As 4.063 6.346 16.944", "As -0.095 2.174 16.941", "In -0.008 0.013 18.428", "In 4.144 4.177 18.417", "Ga 4.142 0.012 18.429", "Ga -0.015 4.176 18.415", "As 2.147 -0.072 19.925", "As 6.313 4.092 19.887", "As 6.149 0.094 19.896", "As 1.981 4.257 19.899", "In 2.062 2.106 21.396", "In 6.229 6.254 21.365", "Ga 2.061 6.242 21.395", "Ga 6.228 2.097 21.368", "As 4.242 2.021 22.858", "As 0.047 6.156 22.865", "As 4.077 6.322 22.858", "As -0.117 2.186 22.863", "In -0.025 0.007 24.315", "In 4.191 4.170 24.366", "Ga 4.147 0.006 24.310", "Ga -0.052 4.168 24.371", "As 2.148 -0.073 25.764", "As 6.310 4.081 25.936", "As 6.141 0.087 25.793", "As 1.985 4.257 25.781", "In 2.079 2.090 27.238", "In 6.214 6.323 27.356", "Ga 2.077 6.258 27.234", "Ga 6.208 2.000 27.370", "As 4.155 1.897 28.811", "As 0.120 6.200 28.745", "As 4.000 6.398 28.774", "As -0.041 2.117 28.772", "In 0.241 -0.022 30.311", "In 4.140 4.158 30.109", "Al 3.803 -0.040 30.409", "Al 0.031 4.167 30.150", "N 2.236 -0.135 31.561", "As 6.331 4.104 31.556", "As 6.136 0.093 31.510", "As 2.007 4.293 31.598", "In 2.126 1.864 32.807", "In 6.277 6.295 33.006", "Al 2.144 6.623 32.709", "Al 6.266 2.071 32.958", "As 4.238 1.983 34.369", "As 0.211 6.268 34.307", "As 4.034 6.433 34.342", "As -0.017 2.148 34.343", "In 0.011 0.023 35.875", "In 4.106 4.218 35.764", "Al 4.171 0.028 35.876", "Al 0.089 4.222 35.744", "As 2.181 -0.051 37.349", "As 6.353 4.116 37.182", "As 6.168 0.123 37.331", "As 1.999 4.295 37.317", "In 2.095 2.128 38.798", "In 6.260 6.244 38.749", "Al 2.094 6.283 38.800", "Al 6.263 2.153 38.743", "As 4.282 2.049 40.247", "As 0.087 6.185 40.255", "As 4.101 6.362 40.254", "As -0.091 2.226 40.249", "In -0.005 0.041 41.716", "In 4.177 4.203 41.744", "Al 4.186 0.042 41.716", "Al 0.004 4.204 41.742", "As 2.179 -0.051 43.186", "As 6.345 4.113 43.223", "As 6.165 0.128 43.211", "As 2.000 4.290 43.213", "In 2.088 2.111 44.682", "In 6.254 6.288 44.692", "Al 2.089 6.290 44.680", "Al 6.254 2.118 44.694", "As 4.256 2.026 46.166", "As 0.098 6.197 46.165", "As 4.078 6.375 46.164", "As -0.080 2.204 46.167", "In 0.005 0.035 47.647", "In 4.166 4.201 47.640", "Al 4.167 0.035 47.646", "Al 0.006 4.201 47.642", "As 2.175 -0.056 49.126", "As 6.339 4.109 49.118", "As 6.161 0.122 49.123", "As 1.997 4.288 49.123", "In 2.084 2.117 50.602", "In 6.249 6.279 50.600", "Al 2.084 6.280 50.603", "Al 6.249 2.116 50.600", "As 4.256 2.025 52.080", "As 0.089 6.188 52.080", "As 4.078 6.368 52.080", "As -0.089 2.204 52.079", "In -0.001 0.031 53.556", "In 4.164 4.196 53.558", "Al 4.165 0.031 53.559", "Al -0.001 4.196 53.560", "As 2.169 -0.061 55.037", "As 6.334 4.104 55.038", "As 6.158 0.119 55.038", "As 1.993 4.284 55.038", "In 2.079 2.111 56.515", "In 6.245 6.276 56.515", "Al 2.080 6.276 56.518", "Al 6.245 2.111 56.518", "As 4.247 2.022 57.994", "As 0.082 6.187 57.994", "As 4.076 6.361 57.994", "As -0.089 2.196 57.994"]}, "run_times": ["r²SCAN relaxation in our DFT code, 7 runs (160 atoms): 386 to 575 s each on 16 vCPUs (AMD EPYC).", "search of the dopant's sites with the learned potential PET-MAD (160 atoms): 206 s on 16 vCPUs (AMD EPYC).", "r²SCAN single point in our DFT code, 11 runs (160 to 320 atoms): 126 to 533 s each on 32 vCPUs (AMD EPYC).", "HSE06 single point in our DFT code, 8 runs (160 atoms): 123 to 209 s each on 32 vCPUs (AMD EPYC).", "r²SCAN single point in our DFT code, 8 runs (160 atoms): 85 to 145 s each on 16 vCPUs (AMD EPYC).", "r²SCAN relaxation in our DFT code, 4 runs (320 atoms): 137 to 500 s each on 32 vCPUs (AMD EPYC).", "r²SCAN band edges of a bulk crystal in our DFT code, 4 runs (8 atoms): 7 to 19 s each on 16 vCPUs (AMD EPYC).", "HSE06 band edges of a bulk crystal in our DFT code, 2 runs (8 atoms): 29 to 33 s each on 16 vCPUs (AMD EPYC)."]}